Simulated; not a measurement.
{"formula": "La3YO6", "space_group": "R-3", "property": "quasiparticle band gap", "method": {"name": "G₀W₀ from r²SCAN with the DFT code's correction for the incomplete basis and the self-energy's off-diagonal terms, without phonons or spin–orbit coupling, but for the values that name the coupling", "program": "The DFT code, with the basis correction and the off-diagonal terms from", "known_error": "In our tests on 3 compounds of La or Th, G₀W₀ from r²SCAN with the basis correction and the off-diagonal terms missed 3 measured band gaps by 0.4 eV on average (by 7% in the median) and by 0.6 at worst, and was always too wide. Spin–orbit coupling was included in those tests."}, "notes": ["For the gap with spin–orbit coupling, each band edge is moved as the coupling moves it in r²SCAN.", "Excitons absorb light below this gap: by some tens of meV in a covalent semiconductor, by up to several tenths of an eV in an oxide, and by 1 to 4 eV where molecular ions or separate groups, such as NO₂⁻ or VO₄³⁻, hold them.", "Coordinates of k are in the reciprocal axes of the conventional cell."], "caution": "Some of these results are doubtful; see the notes after them.", "structure": {"cell": {"a": 10.145, "c": 11.787}, "sites": [["La", "18f", 0.0384, 0.2661, 0.2089], ["Y", "3a", 0, 0, 0], ["Y", "3b", 0, 0, 0.5], ["O", "18f", 0.0274, 0.1845, 0.8776], ["O", "18f", 0.0303, 0.2121, 0.4056]], "relaxed_in": "r²SCAN", "starting_structure": "a calculated one from the Alexandria database"}, "values": {"band_gap_eV": 5.78, "gap_type": "direct, or nearly so", "valence_top_at": "Γ", "conduction_bottom_at": "Γ", "least_direct_gap_eV": 5.78, "numerical_error_eV": 0.26, "quasiparticle_weight_at_valence_top": 0.76, "quasiparticle_weight_at_conduction_bottom": 0.83, "gap_between_the_same_states_in_r²SCAN_eV": 4.32, "gap_between_the_same_states_with_bare_exchange_eV": 14.1, "band_gap_with_spin_orbit_eV": 5.77, "least_direct_gap_with_spin_orbit_eV": 5.77}, "ground_state": {"method": "r²SCAN", "program": "dft", "energy_above_hull_meV_per_atom": 4, "band_gap_eV": 4.32, "magnetic_order": "none"}, "notes_on_the_results": {"notes": ["Other k-points, in another valley or along a flat band, lie so near an edge in energy that whether the gap is direct is too close to tell. Taken at face value, the valence band is about as high at a point near k = (0.17, 0, 0.97) as at Γ.", "On 16 k-points, with the screening and the empty bands cut off at 100 eV, G₀W₀'s gap is an unconverged 5.59 eV between the two states that form the edges with the basis correction, but before the bands mix. Extrapolating the mesh, from 8 and 16 points, changes that by 0.00 eV. The DFT code's own correction for the incomplete basis, taken from two further runs on that finer mesh, one without it and one with it and with the program's own choice of bands and screening cutoff, changes it by +0.43 eV. The self-energy's off-diagonal terms, which let the bands mix, are from one more run on that mesh, with more bands, and change the gap by −0.23 eV. The numerical error is about ±0.26 eV, mostly from the basis. The basis's share of that error isn't measured for this crystal, but is taken as 40% of the correction, and at least 0.25 eV. That of the mixing is taken as 1% of the gap.", "r²SCAN can mix the empty f levels of La with the d levels, which the off-diagonal terms can undo.", "The weights Z, the gaps between the same states and any remark on the bands' order are for the states before they mix.", "The compact f levels of La converge very slowly with the basis in GW, so where they form a band edge, the gap rests on the DFT code's correction for that basis, and may be off by a few tenths of an eV.", "Spin–orbit coupling changes r²SCAN's gap by under 0.02 eV.", "The quasiparticle equation is linearised, but for the off-diagonal terms' effect, which is the difference between its roots with and without them. The weights Z are from the runs without the basis correction.", "The DFT code gives the quasiparticle levels and their correction for the basis, and our own scripts extrapolate them in k-points and interpolate them onto a denser mesh of k-points.", "The remaining notes are on the crystal's structure and ground state.", "Learned potentials relaxed some other structures of this formula and put them higher, and DFT didn't calculate them, so one may still be lower."]}, "run_times": {"this_property": ["G₀W₀@r²SCAN quasiparticle energies with their ground state (20 atoms, 2×2×2 k-mesh, 875 bands, 100 eV screening cutoff): 69 s on 4 vCPUs (AMD EPYC).", "G₀W₀@r²SCAN quasiparticle energies with their ground state (20 atoms, 16 k-points, 875 bands, 100 eV screening cutoff): 60 s on 16 vCPUs (Intel Xeon).", "r²SCAN single point with band energies (20 atoms, 32 k-points, bands at 2 k-points): 5 s on 16 vCPUs (Intel Xeon).", "r²SCAN single point with band energies (20 atoms, 32 k-points, bands at 1 k-point): 12 s on 4 vCPUs (AMD EPYC).", "G₀W₀@r²SCAN quasiparticle energies without the basis correction, with their ground state (20 atoms, 16 k-points, 875 bands, 100 eV screening cutoff): 90 s on 4 vCPUs (Intel Xeon).", "G₀W₀@r²SCAN quasiparticle energies with the basis correction, with their ground state (20 atoms, 16 k-points, 608 bands, 101 eV screening cutoff): 89 s on 4 vCPUs (Intel Xeon).", "G₀W₀@r²SCAN quasiparticle energies with the basis correction and off-diagonal terms, with their ground state (20 atoms, 16 k-points, 749 bands, 101 eV screening cutoff): 8.6 min on 4 vCPUs (Intel Xeon).", "r²SCAN+SOC single point with band energies (20 atoms, 32 k-points, with a search for the band edges over many further k-points): 24 s on 16 vCPUs (AMD EPYC).", "Together these used 75 vCPU-minutes."]}}